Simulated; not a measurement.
{"formula": "Hf3CS3", "space_group": "P2_1/m", "property": "Bader charges", "method": {"name": "r²SCAN, with Bader's analysis of the density", "program": "our DFT code", "known_error": "In our tests on over 100 crystals, our DFT code's and VASP's mean charges of an element differed by 0.01 e in the median, and by about 0.3 e at most, in perchlorates, where our DFT code's match a calculation with all the electrons."}, "notes": ["Sites are numbered by element in the order of the structure's list, and are given only where an element's atoms differ by 0.05 e or more.", "A Bader charge is not an oxidation state: in a salt it's usually smaller, and in an alloy it also counts how the atoms share the space.", "Our own script averages the atoms' charges, and gives any maximum of the density on a bond between two like atoms of a non-metal or metalloid to those atoms.", "Electrons between the atoms, as in an electride, count as an atom's unless the density has a maximum there.", "The values leave out spin–orbit coupling."], "structure": {"cell": {"a": 7.16, "b": 3.479, "c": 9.934, "beta": 91.17}, "sites": [["Hf", "2e", 0.0991, 0.25, 0.3886], ["Hf", "2e", 0.1245, 0.25, 0.8534], ["Hf", "2e", 0.6676, 0.25, 0.3754], ["C", "2e", 0.1234, 0.25, 0.6253], ["S", "2e", 0.132, 0.25, 0.1265], ["S", "2e", 0.6217, 0.25, 0.6294], ["S", "2e", 0.6257, 0.25, 0.1256]], "relaxed_in": "r²SCAN", "starting_structure": "a calculated one from the Alexandria database"}, "values": {"mean_charges_e": {"Hf": 1.99, "C": -2.29, "S": -1.22}, "charges_of_unlike_sites_e": {"Hf1": 1.88, "Hf2": 2.09, "Hf3": 1.98, "S1": -1.23, "S2": -1.33, "S3": -1.11}, "mean_basin_volumes_Å3": {"Hf": 12.2, "C": 15.0, "S": 24.0}}, "ground_state": {"method": "r²SCAN", "program": "our DFT code", "energy_above_hull_meV_per_atom": 12, "magnetic_order": "none"}, "run_times": {"this_property": ["Our DFT code, r²SCAN single point with Bader charges (14 atoms, 336 k-points): 32 s on 16 vCPUs (AMD EPYC)."]}}